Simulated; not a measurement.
{"formula": "Cs2OsCl6", "space_group": "I4/mmm", "property": "effective masses", "method": {"name": "r²SCAN+rVV10 without spin–orbit coupling or phonons, as the bare bands' conductivity masses, averaged over each edge's carriers at 300 K", "program": "The DFT code and BoltzTraP2 26.3.1"}, "notes": ["A carrier's mass is the harmonic mean over directions.", "The distance to the next band is the least at one k-point, among the states within 0.1 eV of the edge.", "The masses are averaged over magnetic domains.", "Spin–orbit coupling on its heavy atoms can change the masses markedly.", "The moments are held in their order, which a real crystal may have lost at 300 K. Another order, even of nearly the same energy, can halve or double a heavy mass.", "The magnetic cell is 4 times as large as the crystal's primitive cell. That folds the bands, so the next band can be the same one, brought from another wavevector.", "The remaining notes are on the crystal's structure and ground state.", "Without a U, the gap in r²SCAN+rVV10 of a compound with moments on an open d shell can be several times too narrow.", "The magnetic orders were compared without spin–orbit coupling, which is strong on Os, and can change which is lowest.", "r²SCAN+rVV10 can choose the wrong magnetic order, or give one to a crystal that really has none."], "caution": "Some of these results are doubtful; see the notes after them.", "structure": {"cell": {"a": 7.111, "c": 10.281}, "sites": [["Cs", "4d", 0, 0.5, 0.25], ["Os", "2a", 0, 0, 0], ["Cl", "4e", 0, 0, 0.2296], ["Cl", "8h", 0.2326, 0.2326, 0]], "relaxed_in": "r²SCAN+rVV10", "starting_structure": "a calculated one from the Open Quantum Materials Database"}, "values": {"electron_mass_mₑ": 29, "electron_masses_by_direction_mₑ": {"in the ab plane": 32, "along c": 24}, "electron_density_of_states_mass_mₑ": 8.2, "effective_density_of_conduction_states_at_300_K_per_cm3": 5.9e+20, "distance_to_the_next_conduction_band_of_its_spin_eV": 0.0, "hole_mass_mₑ": 9.8, "hole_masses_by_direction_mₑ": {"in the ab plane": 14, "along c": 6.1}, "hole_density_of_states_mass_mₑ": 3.9, "effective_density_of_valence_states_at_300_K_per_cm3": 1.9e+20, "distance_to_the_next_valence_band_of_its_spin_eV": 0.0}, "ground_state": {"method": "r²SCAN+rVV10", "program": "dft", "energy_above_hull_meV_per_atom": 0, "magnetic_order": "antiferromagnetic"}, "notes_on_the_results": {"notes": ["The gap of these bands, 0.40 eV, is well under HSE06's, 1.60, so their edges may be other states than the real ones, or have other shapes.", "The remaining notes are on the crystal's structure and ground state.", "By the formula's charges, its Os has four 5d electrons, and in an octahedron spin–orbit coupling usually leaves such an ion with no moment (J = 0). So the real crystal may well have no moments on Os, and no order of them. In our tests K₂OsBr₆ and Ba₂YIrO₆ kept their moments even with the coupling, though both are really non-magnetic (Warzanowski et al., doi:10.1103/PhysRevB.108.125120, 2023; and Hammerath et al., arXiv:1707.06027, 2017)."], "on_the_method": {"known_error": "We have no test on magnets or on bands as narrow as its electrons' and holes', whose masses depend strongly on the functional, and whose real carriers often hop as small polarons."}}, "run_times": {"this_property": ["r²SCAN+rVV10 single point with band energies, 7 runs (36 atoms, 48 k-points, spin-polarised): from 2.0 min (bands at 14 k-points) to 9.8 min (bands at 320 k-points) on 16 vCPUs (Intel Xeon), summing to 36 min.", "BoltzTraP2, band interpolation and Boltzmann transport (36 atoms, 14 bands, 218 irreducible k-points): 17 s on 4 vCPUs (AMD EPYC).", "Together these used 9.6 vCPU-hours."]}}